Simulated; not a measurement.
{"formula": "BaSb2O6", "space_group": "P-31m", "property": "point defect", "of": {"defect": "Si on Sb's site"}, "method": {"name": "r²SCAN supercell at one k-point, searched from several starting structures in PBEsol, corrected for its size, and set against HSE06's band edges", "program": "VASP 6.6.1, with our DFT code for the band edges and the permittivity, and pydefect 0.10.1 for the correction", "known_error": "Twenty-four acceptors' levels were 0.26 eV from measured ones on average, and mostly too deep, and localised holes were up to 0.8 eV too deep; formation energies were 0.5 eV off for Schottky and Frenkel pairs, nearly all in halides, and a like calculation of neutral oxygen vacancies was 0.8 eV off."}, "notes": ["Charges from +3 to −1 were calculated, in a supercell of 72 atoms whose images lie 10.6 Å apart. There, at one mean-value k-point, away from Γ, VASP relaxed 15 defect structures with PBEsol, and then, with r²SCAN, the best at each charge that the defect held. A relaxation stops, often at its first step in the second functional, once it is predicted to gain under 4 meV more in the first or 8 meV in the second, and that gain is counted. One that runs out of steps may have up to 50 meV left. The size correction (after Kumagai and Oba) uses a static permittivity of 7.7 to 10.1 by axis.", "Each charge's spin was chosen at a k-point that splits degenerate levels, and in PBEsol unless another came close there, so a higher one may be the true one. Only the nearest neighbours are listed, so longer bonds may be left out. HSE06 often makes so wide a gap too narrow, by a few tenths of an eV or, in the widest, by over 2 eV, so levels may lie further from one edge or both than is given, and one just inside the true gap may be missed. The edges' error also passes into the formation energies of charged states, and of those with a shallow or localised carrier.", "The remaining notes are on the crystal's structure and ground state.", "The gap in r²SCAN is typically 20 to 30% too narrow, by our tests."], "caution": "Some of these results are doubtful; see the notes after them.", "structure": {"cell": {"a": 5.323, "c": 5.808}, "sites": [["Ba", "1a", 0, 0, 0], ["Sb", "2d", "1/3", "2/3", 0.5], ["O", "6k", 0.3851, 0, 0.6928]], "relaxed_in": "r²SCAN", "starting_structure": "a measured one from the Crystallography Open Database"}, "values": {"host_band_gap_eV": 4.83, "stable_charges": [1, 0, -1], "further_charges_may_be_stable": true, "transition_levels": [{"charges": "+1/0", "above_valence_band_eV": null, "below_conduction_band_eV": null}, {"charges": "0/-1", "above_valence_band_eV": 2.27, "below_conduction_band_eV": 2.56, "kind": "hole localised at the defect"}], "formation_energy_with_fermi_level_at_valence_band_top_eV": {"+1": null, "0": 2.45, "-1": 4.72}, "formation_energy_with_fermi_level_in_mid_gap_eV": 2.31, "growth_for_these_energies": {"favours_the_defect": "most", "chemical_potentials_from_elements_at_0_K_eV": {"Si": -6.86, "Sb": -2.95}, "in_equilibrium_with": ["O₂ gas at 1000 K and 1 bar", "solid BaSi₂O₅ from the Materials Project"]}, "unpaired_electrons": {"+1": 2, "0": 1, "-1": 0}, "capture_of_a_carrier": {"charge_before": 0, "captures": "electron", "zero_phonon_line_eV": 2.56, "relaxation_energy_eV": 1.65, "mean_phonon_energy_meV": 71, "huang_rhys_factor": 23.2, "classical_barrier_to_nonradiative_capture_eV": 0.12, "emission_peak_if_radiative_eV": 0.9, "emission_width_at_300_K_eV": 0.86}}, "ground_state": {"method": "r²SCAN", "program": "our DFT code", "energy_above_hull_meV_per_atom": 0, "magnetic_order": "none"}, "notes_on_the_results": {"notes": ["Aligned by the mean electrostatic potential, HSE06's valence-band top lies 0.80 eV below r²SCAN's, and its conduction-band bottom 0.31 eV above r²SCAN's, whose gap is 3.72 eV with the supercell's settings. These values leave out spin–orbit coupling, which hardly changes the ground state's gap. Unless it is said below, a deep level stays put while those edges move, so its depth changes by that edge's shift.", "At the level (0/−1) the hole is localised on a pair of O that were 2.41 Å apart. Its energy is taken from the orbital that it empties, in the distorted cell with that orbital filled, since r²SCAN would spread it out, and moves with the valence-band top from r²SCAN to HSE06.", "At a charge of −1, it has 6 O at 1.82 Å, where Sb had 6 O at 2.00 Å. At a charge of +1, with two unpaired electrons and 90% of the atoms' spin on six O, it has 6 O at 1.79 Å, where Sb had 6 O at 2.00 Å. At a charge of 0 the defect has the localised hole. It is shared by two O, which close from 2.41 to 2.14 Å and hold 46% of its orbital each.", "At a charge of 0 the defect can capture an electron from the conduction-band bottom, which frees 2.56 eV. The atoms then move, by 3.1 amu^½ Å in mass-weighted distance, and give 1.65 eV to phonons, so the emission peaks at 0.90 eV. Of that relaxation, 0.38 eV is the correction for the cell's size, mostly for the ions' polarisation beyond it. The motion and its forces are only those within the cell. By the forces that set off that motion, the phonons' mean energy is 71 meV, and so the Huang–Rhys factor is 23. That makes the band 0.81 eV wide at half its height in the cold, and 0.86 eV at 300 K. The two states' parabolas cross 0.12 eV up, which is the classical barrier to capture without light. Any error in HSE06's gap passes into these energies. Stiff modes rule the phonons' mean energy, so the Huang–Rhys factor is a lower bound. In our tests in GaN, this method's emission peaks were 0.15 to 0.9 eV too low.", "These further numbers aren't settled. A state at a charge of +2 isn't counted, since this method can't put a further, loosely held hole on the same footing as the trapped first one. If it is counted, then by r²SCAN's own states, at +3, +2, +1, 0 and −1, without the trapped one, (+2/+1) lies 0.36 eV above the valence-band top.", "At a charge of +1 the second hole comes out 1.99 eV less deep than the first, but from plain r²SCAN, which tends to spread such carriers. So that charge may well lie lower, and its energy and levels aren't settled. By this method a hole also traps itself in the perfect crystal, by 1.00 eV, so no more than the rest of its depth binds it to the defect.", "These numbers aren't settled, and are only for information. With the Fermi level at the valence-band top, the formation energy came out at 2.16 eV at a charge of +1. Counted from the valence-band top, the runs put the level (+1/0) at 0.29 eV.", "O₂ is taken as no richer than at 1000 K and 1 bar, and all else is at 0 K. With the Fermi level less than 0.11 eV below the conduction-band bottom its energy is below zero, so it would form until it had pushed the Fermi level back.", "The remaining notes are on the crystal's structure and ground state.", "Learned potentials relaxed some other structures of this formula and put them higher, and DFT didn't calculate them, so one may still be lower."]}, "run_times": {"this_property": ["Our DFT code, r²SCAN single point (9 atoms, 81 k-points): 6 s on 4 vCPUs (AMD EPYC).", "Our DFT code, HSE06 single point with band energies (9 atoms, 4×4×4 k-mesh, bands at 2 k-points): 26 s on 16 vCPUs (AMD EPYC).", "Our DFT code, r²SCAN single point with band energies (9 atoms, 180 k-points, bands at 4 k-points): 10 s on 4 vCPUs (AMD EPYC).", "Our DFT code, r²SCAN DFPT Γ-point phonons, permittivity and Born charges with their ground state (9 atoms, 81 k-points, further k-points of its own for the field's response): 18 s on 16 vCPUs (AMD EPYC).", "pydefect, finite-size charge corrections, 24 runs: 2 to 4 s each on 4 vCPUs (AMD EPYC), summing to 72 s.", "Its runs, timed or not, include those on the perfect crystal, and any on an element, but not those behind its hull of competing phases."]}}